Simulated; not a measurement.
{"formula": "SrTi(AsO4)2", "space_group": "C2/m", "property": "band gap", "method": {"name": "HSE06, without phonons or spin–orbit coupling, but for the values that name the coupling", "program": "dft", "known_error": "In our tests on 35 oxides of early transition metals to which it gave over 4 eV, HSE06's gap was always wider than the measured one, mostly an edge of absorption, by 1.0 eV on average."}, "notes": ["Coordinates of k are in the reciprocal axes of the conventional cell."], "structure": {"cell": {"a": 8.224, "b": 5.46, "c": 7.42, "beta": 93.28}, "sites": [["Sr", "2a", 0, 0, 0], ["Ti", "2c", 0, 0, 0.5], ["As", "4i", 0.3685, 0, 0.7166], ["O", "4i", 0.2293, 0, 0.5413], ["O", "4i", 0.3013, 0, 0.9222], ["O", "8j", 0.0136, 0.2463, 0.3058]], "relaxed_in": "r²SCAN", "starting_structure": "a calculated one, made by putting other elements into a structure from the Materials Project or the Crystallography Open Database and relaxing it with the learned potential PET-OMat"}, "values": {"band_gap_eV": 4.16, "gap_type": "direct", "valence_top_at": "zone-boundary point k = (1, 0, 0)", "conduction_bottom_at": "zone-boundary point k = (1, 0, 0)", "least_direct_gap_eV": 4.16, "band_gap_with_spin_orbit_eV": 4.16}, "ground_state": {"method": "r²SCAN", "program": "dft", "energy_above_hull_meV_per_atom": 14, "band_gap_eV": 2.85, "magnetic_order": "none"}, "notes_on_the_results": {"notes": ["The conduction bands are as low at the zone-boundary point k = (1, 0, −0.5), to within 0.01 eV.", "Spin–orbit coupling doesn't change the gap in r²SCAN on this structure, and so is taken not to change HSE06's."]}, "run_times": {"this_property": ["HSE06 single point with band energies (12 atoms, 63 k-points, bands at 4 k-points): 70 s on 16 vCPUs (AMD EPYC).", "r²SCAN+SOC single point with band energies (12 atoms, 63 k-points, with a search for the band edges): 2.8 min on 16 vCPUs (Intel Xeon).", "Together these used 64 vCPU-minutes.", "Of these, the runs added for a study of the band edges with spin–orbit coupling used 45 vCPU-minutes."]}}